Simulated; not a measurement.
{"formula": "HfTi3Zn2", "space_group": "P4mm", "property": "plasma frequency and Fermi velocity", "method": {"name": "r²SCAN", "program": "The DFT code and BoltzTraP2 26.3.1", "known_error": "In our tests on 28 metals, its plasma frequencies missed the measured ones by 13% in the median and were mostly too high, most of all in the magnets Fe and FeSn, at 1.7 and 2.6 times the measured."}, "notes": ["BoltzTraP2 interpolated the bands from 198 irreducible k-points. The sums over the Fermi surface are at 300 K, without spin–orbit coupling. The plasma frequency is Drude's, unscreened. All electrons are taken to have one mean free path λ, which isn't calculated. Correlations that make electrons heavier are left out."], "values": {"plasma_frequency_eV": 3.72, "rms_fermi_velocity_1e5_m_per_s": 3.14, "resistivity_times_mean_free_path_1e-16_ohm_m2": 12.0, "lowest_plasma_frequency_eV": 3.01, "highest_plasma_frequency_eV": 4.03, "resistivity_times_mean_free_path_along_best_axis_1e-16_ohm_m2": 10.3, "resistivity_times_mean_free_path_along_worst_axis_1e-16_ohm_m2": 17.8}, "structure": {"cell": {"a": 3.091, "c": 10.635}, "sites": [["Hf", "1a", 0, 0, 0], ["Ti", "1a", 0, 0, 0.3344], ["Ti", "1b", 0.5, 0.5, 0.5002], ["Ti", "1b", 0.5, 0.5, 0.8145], ["Zn", "1a", 0, 0, 0.6558], ["Zn", "1b", 0.5, 0.5, 0.1807]], "relaxed_in": "r²SCAN", "starting_structure": "a calculated one from the Open Quantum Materials Database"}, "ground_state": {"method": "r²SCAN", "program": "dft", "energy_above_hull_meV_per_atom": 12, "magnetic_order": "none"}, "notes_on_the_results": {"notes": ["The plasma frequency is 4.03 eV in the ab plane and 3.01 along c, with a root mean square of 3.72. On their own k-mesh, these sums have 0.91 states per eV and atom at the Fermi level.", "The resistivity times λ is 10.3 × 10⁻¹⁶ Ω m² in the ab plane and 17.8 along c, with a harmonic mean of 12.0."]}, "run_times": {"this_property": ["r²SCAN single point with band energies, 3 runs (6 atoms, 486 k-points): from 20 s (bands at 84 k-points) to 50 s (bands at 320 k-points) on 4 vCPUs (AMD EPYC), summing to 97 s.", "BoltzTraP2, band interpolation and Boltzmann transport, 2 runs (6 atoms, 4 bands): 2 s (84 irreducible k-points) and 2 s (198 irreducible k-points) on 4 vCPUs (AMD EPYC).", "Together these used 6.7 vCPU-minutes."]}}